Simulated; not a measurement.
{"formula": "La3Ni", "space_group": "Pnma", "property": "a structure, formation energy and energy above competing phases from up to four learned potentials", "method": {"name": "a look by learned potentials, starting from the crystal as relaxed in r²SCAN", "program": "UPET 0.3.1; MACE 0.3.16; ASE 3.30", "run_in": "the learned potential PET-OMATPES", "as_run": ["Learned potentials relaxed the crystal again, with its symmetry kept, so the structure and all values here come from their relaxations and not from DFT's. They give no moments and no gap. This is PET-OMATPES's structure."], "in_general": "Up to four learned potentials, and not DFT, relax the crystal, its elements and its likeliest competing phases: PET-MAD 1.6 and PET-OMATPES, which learned r²SCAN, and PET-OMat and MACE-MPA-0, which learned PBE. The first that suits it gives the values. None has dispersion or tells magnetic orders apart. For nine in ten dense, nonmagnetic crystals, volume was within 1% of r²SCAN's, and energy above competing phases within 25 meV per atom. ASE relaxes each structure, and our own scripts compare their energies. A gas is taken as a solid, with a fixed correction to r²SCAN's gas in the potentials that learned that functional."}, "notes": ["potential | learned from | space group | volume (Å³ per atom) | formation energy (eV per atom) | height above the lowest mixture (meV per atom)", "Fixed settings of the potentials' relaxations of a crystal and its competing phases, unless a run says otherwise: BFGS moves the atoms and the cell together, in steps of up to 0.15 Å, until the forces are under 0.003 eV/Å or ten energies in a row lie within 0.04 meV per atom. It stops after 300 steps, or fewer in a cell of over 20 atoms, and has then settled only if its energy moved by under 2 meV per atom in the last fifth of those steps."], "caution": "Some of these results are doubtful; see the notes after them.", "structure": {"cell": {"a": 7.104, "b": 10.273, "c": 6.686}, "sites": [["La", "4c", 0.0429, 0.25, 0.1433], ["La", "8d", 0.1615, 0.0695, 0.6754], ["Ni", "4c", 0.379, 0.25, 0.9331]], "relaxed_in": "r²SCAN", "starting_structure": "a calculated one from the Materials Project"}, "values": {"volume_in_a_learned_potential_at_its_own_relaxed_structure_in_Å³_per_atom": 30.22, "formation_energy_in_a_learned_potential_at_its_own_relaxed_structures_in_eV_per_atom": -0.167, "energy_above_competing_phases_in_a_learned_potential_at_its_own_relaxed_structures_in_meV_per_atom": 0}, "notes_on_the_results": {"notes": ["Learned potentials relaxed the crystal again, with its symmetry kept, so the structure and all values here come from their relaxations and not from DFT's. They give no moments and no gap. This is PET-OMATPES's structure.", "Relaxed La₃Ni: space group Pnma, 16 atoms in the primitive cell, 30.22 Å³ per atom, 6.53 g/cm³", "{\"group\": \"Pnma\", \"cell\": {\"a\": 7.057, \"b\": 10.265, \"c\": 6.675}, \"sites\": [[\"La\", \"4c\", 0.0387, 0.25, 0.1412], [\"La\", \"8d\", 0.1533, 0.066, 0.6759], [\"Ni\", \"4c\", 0.3721, 0.25, 0.9274]]}", "Neighbours: La1 has 2 Ni at 2.75 and 3.11 Å (143° apart) and 10 La at 3.72 to 3.93 Å. La2 has 3 Ni (1 at 2.82, 1 at 2.96 and 1 at 3.65 Å, the nearest two 94° apart) and 10 La at 3.47 to 3.93 Å. Ni has 8 La (6 at 2.75 to 3.11 and 2 at 3.65 Å).", "PET-OMATPES | r²SCAN | Pnma | 30.22 | −0.167 | 0", "PET-OMat | PBE | Pnma | 30.07 | −0.192 | −4", "MACE-MPA-0 | PBE | Pnma | 29.88 | −0.204 | −5", "Each potential's energies are on its own scale. It relaxed the elements too, and the listed phases that were likeliest to compete: 4 compounds of other formulas. In PET-OMATPES the energy above these competing phases is 0 meV per atom, which is the height above the mixture.", "PET-MAD is left out, since it learned from calculations without spin. Given the above, the following numbers count as no result, and can be far off. PET-MAD gave a volume of 29.59 Å³ per atom, a formation energy of −0.212 eV per atom and a height of −8 meV per atom above the lowest mixture.", "In PET-OMATPES, PET-OMat and MACE-MPA-0, the lowest mixture is 83% La₇Ni₃ (from the Materials Project, space group P6_3mc) and 17% elemental La (space group P6_3/mmc), by atoms. In PET-MAD, it is 88% La₅Ni₂ (from Alexandria, space group C2/c) and 12% elemental La (space group P6_3/mmc), by atoms.", "Relaxing the crystal took 27 steps in PET-OMATPES (from PET-OMat's result), 20 steps in PET-OMat and 27 steps in MACE-MPA-0."]}, "run_times": {"this_calculation": ["The learned potentials MACE-MPA-0, PET-MAD, PET-OMat and PET-OMATPES, relaxation in each, 9 runs: from 26 s (1 atom) to 48 s (6 atoms) on 4 vCPUs (AMD EPYC), summing to 6.0 min."]}}